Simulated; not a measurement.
{"formula": "Bi2Fe2O7", "space_group": "Fd-3m", "property": "optical response and colour of a metal", "method": {"name": "r²SCAN+U (U = 2.5 eV on Fe)", "program": "dft", "known_error": "In our tests on 21 metals, its reflectance near 633 nm missed the measured one by 4 percentage points in the median, but by 19 to 28 in copper, TiN and AuAl₂, and in an earlier test by 38 in VN."}, "notes": ["The spectrum is that of independent particles, without local fields or spin–orbit coupling. The free electrons' damping isn't calculated, but taken as 0.1 eV. The transitions between bands are smeared by 0.1 eV, and their lifetimes, which would smooth peaks and dips, are left out.", "A reflectance is a flat surface's at normal incidence, and the colour is that of its mirror reflection in daylight. They and ε are means over polarisations. The film is free-standing and has that mean ε, and the sunlight is AM1.5G. The sphere is far smaller than the wavelength, and a value for a range is a mean over photon energy. The dip is the lowest clear local minimum from 390 to 750 nm, and its place is only rough.", "These are the figures of the magnetic order that is given, and can change much with that order. The plasma energy and colour can be far off if the moments are false.", "The lowest plasmon is taken as the first energy at which ε₁ rises through zero with an ε₂ under 2, or under 5 if that zero is sharp. The strongest peak of energy loss can lie far higher. Over 8 eV ε₁ often grazes zero, so the plasmon can be many eV wide, and another zero could have counted. Its energy hasn't been tested against measurement.", "The remaining notes are on the crystal's structure and ground state.", "r²SCAN+U can choose the wrong magnetic order, or give one to a crystal that really has none."], "caution": "The crystal's structure or ground state is in some doubt; see the notes after the results.", "values": {"unscreened_plasma_energy_of_free_electrons_eV": 1.87, "lowest_plasmon_eV": 9.41, "interband_onset_eV": null, "reflectance_percent": {"450 nm": 33, "550 nm": 29, "633 nm": 27, "650 nm": 25}, "permittivity_at_633_nm": {"ε1": 8.6, "ε2": 3.7}, "dip_in_reflectance": {"wavelength_nm": 480, "reflectance_percent": 26}, "interband_ε2": {"0.5 eV": 14, "0.75 eV": 14, "1 eV": 7.4, "1.25 eV": 3.8, "1.5 eV": 3.1, "2 eV": 4.3, "3 eV": 7.2, "5 eV": 5.4}, "colour_CIELAB": {"L*": 62, "a*": 0, "b*": -2, "C*": 2}, "sunlight_absorbed_by_an_opaque_piece_percent": 71, "daylight_through_a_10_nm_film_percent": 51, "absorption_of_a_small_sphere_in_water_um2_per_um3": {"400 to 700 nm": 12, "700 to 1350 nm": 8.8}, "mean_interband_ε2_from_800_to_2500_nm": 8.3}, "structure": {"origin_choice": 2, "cell": {"a": 10.253}, "sites": [["Bi", "16c", 0, 0, 0], ["Fe", "16d", 0.5, 0.5, 0.5], ["O", "8a", 0.125, 0.125, 0.125], ["O", "48f", 0.4251, 0.125, 0.125]], "relaxed_in": "r²SCAN+U (U = 2.5 eV on Fe)", "starting_structure": "a guess, made by putting other elements into another crystal's structure, and relaxing or resizing it with learned potentials"}, "ground_state": {"method": "r²SCAN+U", "program": "dft", "energy_above_hull_meV_per_atom": 138, "magnetic_order": "ferromagnetic", "kind_of_order_is_decided_in_this_method": false}, "notes_on_the_results": {"notes": ["The mean ε₁ first rises through zero at 0.54 eV, but with an ε₂ of 17 that is too damped to count as a plasmon. The lowest zero that is sharp, or has little loss, is the plasmon at 9.41 eV.", "Up to 8 eV, the mean ε₂ of the transitions between bands has local peaks of 9.2 at 2.8 eV, 6.7 at 4.7 eV and 8.7 at 6.2 eV. It is already over 1 at 0.3 eV, the lowest energy that is looked at, so no onset is given. A clear window, in which it stays under 1 just above the plasmon, is looked for only where the plasmon lies under 5 eV.", "Between 0.5 and 5 eV, a small sphere of it in water absorbs with its most prominent peak at 3.60 eV, where its cross-section for each volume is 29 μm² per μm³ and ε is 2.9 + 4.9i. By 5 eV that cross-section has risen further, to 40. The sphere's plasmon needs ε₁ near −3.5 and a small ε₂.", "The remaining notes are on the crystal's structure and ground state.", "The magnetic order is undecided, since the lowest states are too close to rank with confidence.", "The Fe ions lie on a symmetry axis and, by a rough count from the net moment, may have their d level partly filled. Uniform strains that split it led to no clearly lower state, but no run started from a Jahn–Teller distortion that alternates from ion to ion. So r²SCAN+U could have missed a gap that needs such a distortion, or an order of the orbitals or charges.", "The crystal comes out as a metal with its U, which suits insulators: a U favours moments, and an order of charges or orbitals that would open a gap can be missed."]}, "run_times": {"this_property": ["r²SCAN+U single point with independent-particle optics (22 atoms, 8×8×8 k-mesh, 106 empty bands, spin-polarised): 22 min on 16 vCPUs (Intel Xeon)."]}}